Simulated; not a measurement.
{"series": "Core-level shifts of the host's atoms around a guest on a site of As next to O on a site of As in zinc-blende GaAs", "what_changes": "the guest and the charge, and with them at times the shape or the kind of site", "about": "These values are gathered from the members' own records, and the series may have further members that aren't given here. A pair of members is compared in the methods that have both. The methods disagree on it if two put it in opposite orders, each by more than any stated margin, and it's otherwise too close to tell if one is within that margin. Signs are counted likewise. A percentage is null where the mean size is within the margin. Agreement between methods doesn't show that they're right.", "quantities": [{"quantity": "the Ga 2p shift of the defect's own Ga, or else of the one whose bonds it changes most, or if our count of bonds finds none, of the one within 5.5 Å that has the largest initial-state shift, against its own site in the perfect crystal (or, if it's on none, the mean of the sites), in eV", "methods_and_checks": ["Each is a ΔSCF shift in VASP, with a whole core hole, on r²SCAN's structure in a cell of 216 sites, and is positive for a higher binding energy. A small v is a vacancy. This method missed its lab check: r²SCAN's shifts of hosts' atoms were a mean 56% off those measured for the same bonds at surfaces, at interfaces and in films, mostly too large at charged defects and too small at neutral ones, and its shifts of guests were 89% off. That of Si–H in silicon had the wrong sign, and no metal's line was checked. With one k-point, atoms that should be alike beside a deep defect in silicon can differ in their places and shifts, and the most shifted of them is the one given. This host's narrow gap probably gives it the same error."], "members": [{"member": "N_As–O_As(+1)", "note": "The Ga is on or near a site of its own, 2.0 Å from the nearest part of the defect, and has 1 N at 1.97 Å and 2 As at 2.45 Å.", "r²SCAN": 1.06, "HSE06": 1.17, "PBEsol": 0.93}, {"member": "O_As–O_As(+2)", "note": "The Ga is on or near a site of its own, 2.0 Å from the nearest part of the defect, and has 2 O at 1.98 Å and 2 As at 2.56 Å. r²SCAN gives the Ga with one O at GaAs's neutral interstitial O a 2p shift of −0.21 eV, but the 3d shifts measured at oxidised GaAs have the other sign, at +0.45 and +1.0 eV (Landgren 1984, 10.1116/1.582823). That isn't in the lab check's score, as the number of O on those Ga is unsure.", "r²SCAN": 1.15, "HSE06": 1.22, "PBEsol": 1.02}], "agreement": {"margin": 0.1, "all methods": {"on_each_member's_sign": {"agree": 2, "disagree": 0}, "on_each_pair's_order": {"agree": 0, "disagree": 0, "too_close_to_tell": 1}}, "HSE06 against r²SCAN": {"on_each_member's_sign": {"agree": 2, "disagree": 0}, "on_each_pair's_order": {"agree": 0, "disagree": 0, "too_close_to_tell": 1}, "mean_difference": 0.09, "mean_absolute_difference_as_percent_of_the_mean_size": 8.1, "mean_absolute_difference_in_changes_between_members_as_percent_of_their_mean_size": null}, "PBEsol against r²SCAN": {"on_each_member's_sign": {"agree": 2, "disagree": 0}, "on_each_pair's_order": {"agree": 0, "disagree": 0, "too_close_to_tell": 1}, "mean_difference": -0.13, "mean_absolute_difference_as_percent_of_the_mean_size": 11.8, "mean_absolute_difference_in_changes_between_members_as_percent_of_their_mean_size": null}}}]}